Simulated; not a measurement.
{"formula": "SnBrCl", "space_group": "Pnma", "property": "phonon spectrum", "method": {"name": "harmonic phonons by finite displacements in r²SCAN+rVV10", "program": "The DFT code for the forces and phonopy 4.13 for the interpolation, with our own scripts for the force constants and sums", "known_error": "In our tests of r²SCAN on insulators without moments, the highest optical frequency at Γ, without any longitudinal shift, was typically 1.3% from the measured one (91 crystals) and the entropy at 298 K 1.2% (62), with nine in ten within about 6 and 4%, but one soft polar mode was 30% too low."}, "notes": ["The force constants are from frozen waves at 9 distinct wavevectors, on a superlattice that is at least 16 Å across.", "The LO–TO splitting is from Born charges and ε∞ found by perturbation theory with r²SCAN.", "The optical frequencies at Γ are without the shift of the longitudinal modes.", "The sums over the modes are given whether or not the crystal survives to each temperature, and leave out anharmonicity and thermal expansion.", "An instability between the calculated wavevectors could be missed, as could a weak one to a uniform strain.", "The Debye temperature is that of a Debye spectrum with the same mean frequency, and can lie far from the usual one, which rests on the sound waves.", "The dispersion's lines are in the reciprocal axes of the conventional cell, and run from Γ up to the wave that doubles the primitive cell. A point with * is interpolated, which is least sure for the lowest branches, and can make a real mode imaginary. At ζ = 0 the longitudinal modes have their shift for that direction.", "Wavevectors q are in the reciprocal axes of the conventional cell.", "The values leave out spin–orbit coupling.", "The remaining notes are on the crystal's structure and ground state.", "The gap of a halide in r²SCAN+rVV10 is typically 25 to 35% too narrow, by our tests."], "structure": {"cell": {"a": 8.3, "b": 4.18, "c": 9.817}, "sites": [["Sn", "4c", 0.1406, 0.25, 0.162], ["Br", "4c", -0.0038, 0.25, 0.6736], ["Cl", "4c", 0.3489, 0.25, 0.445]], "relaxed_in": "r²SCAN+rVV10", "starting_structure": "a calculated one from the Materials Cloud three-dimensional crystals database, as copied in the data set Massive Atomic Diversity"}, "values": {"has_imaginary_modes": false, "highest_frequency_cm-1": 248, "optical_frequencies_at_gamma_cm-1": [24, 29, 32, 36, 45, 49, 52, 59, 64, 65, 71, 76, 81, 88, 90, 98, 118, 123, 129, 131, 132, 133, 142, 147, 149, 150, 152, 160, 173, 204, 216, 221, 222], "highest_longitudinal_frequency_at_gamma_cm-1": 248, "frequencies_at_zone_boundary_cm-1": {"q = (0, 0, 1/2)": [22, 22, 24, 24, 30, 30, 39, 39, 58, 58, 63, 63, 64, 64, 81, 81, 92, 92, 104, 104, 127, 127, 133, 133, 143, 143, 148, 148, 154, 154, 185, 185, 209, 209, 234, 234], "q = (1/2, 0, 0)": [23, 23, 29, 29, 29, 29, 41, 41, 50, 50, 63, 63, 66, 66, 76, 76, 93, 93, 107, 107, 126, 126, 136, 136, 143, 143, 147, 147, 149, 149, 168, 168, 213, 213, 236, 236], "q = (1/2, 0, 1/2)": [24, 24, 26, 26, 28, 28, 46, 46, 51, 51, 61, 61, 68, 68, 74, 74, 89, 89, 110, 110, 127, 127, 136, 136, 140, 140, 149, 149, 151, 151, 162, 162, 215, 215, 236, 236], "q = (0, 1/2, 0)": [36, 36, 37, 37, 47, 47, 54, 54, 65, 65, 66, 66, 73, 73, 74, 74, 96, 96, 102, 102, 120, 120, 127, 127, 128, 128, 150, 150, 156, 156, 157, 157, 203, 203, 218, 218], "q = (0, 1/2, 1/2)": [36, 36, 45, 45, 48, 48, 56, 56, 60, 60, 68, 68, 72, 72, 74, 74, 98, 98, 98, 98, 120, 120, 125, 125, 138, 138, 146, 146, 153, 153, 158, 158, 203, 203, 218, 218], "q = (1/2, 1/2, 1/2)": [40, 40, 40, 40, 53, 53, 53, 53, 63, 63, 63, 63, 76, 76, 76, 76, 97, 97, 97, 97, 127, 127, 127, 127, 138, 138, 138, 138, 154, 154, 154, 154, 211, 211, 211, 211], "q = (1/2, 1/2, 0)": [42, 42, 42, 42, 49, 49, 49, 49, 64, 64, 64, 64, 75, 75, 75, 75, 99, 99, 99, 99, 127, 127, 127, 127, 136, 136, 136, 136, 155, 155, 155, 155, 211, 211, 211, 211]}, "dispersion_cm-1": {"(ζ, 0, 0)": {"ζ = 0": [0, 0, 0, 24, 29, 32, 36, 49, 50, 52, 59, 64, 65, 71, 76, 88, 90, 92, 98, 118, 123, 129, 131, 132, 133, 142, 147, 149, 150, 152, 173, 179, 204, 216, 221, 248], "ζ = 1/4*": [12, 16, 24, 26, 28, 31, 40, 44, 48, 53, 56, 65, 66, 71, 72, 83, 89, 97, 101, 112, 124, 128, 134, 135, 137, 143, 148, 149, 149, 150, 169, 174, 208, 215, 227, 244], "ζ = 1/2": [23, 23, 29, 29, 29, 29, 41, 41, 50, 50, 63, 63, 66, 66, 76, 76, 93, 93, 107, 107, 126, 126, 136, 136, 143, 143, 147, 147, 149, 149, 168, 168, 213, 213, 236, 236]}, "(0, ζ, 0)": {"ζ = 0": [0, 0, 0, 24, 29, 32, 36, 45, 52, 59, 64, 65, 71, 76, 81, 88, 90, 98, 118, 123, 128, 131, 132, 133, 142, 147, 149, 150, 152, 160, 173, 184, 204, 216, 221, 222], "ζ = 1/4*": [30, 34, 42, 45, 47, 51, 52, 53, 56, 65, 68, 68, 69, 69, 84, 87, 91, 92, 106, 109, 120, 125, 127, 131, 132, 140, 142, 147, 156, 156, 160, 176, 204, 212, 216, 221], "ζ = 1/2": [36, 36, 37, 37, 47, 47, 54, 54, 65, 65, 66, 66, 73, 73, 74, 74, 96, 96, 102, 102, 120, 120, 127, 127, 128, 128, 150, 150, 156, 156, 157, 157, 203, 203, 218, 218]}, "(0, 0, ζ)": {"ζ = 0": [0, 0, 0, 24, 29, 32, 36, 45, 49, 59, 64, 65, 69, 76, 76, 81, 88, 90, 98, 118, 123, 129, 132, 133, 140, 147, 149, 150, 152, 160, 173, 194, 204, 216, 222, 241], "ζ = 1/4*": [12, 14, 19, 25, 29, 32, 35, 45, 53, 59, 61, 63, 67, 71, 79, 81, 90, 95, 96, 114, 124, 129, 133, 133, 141, 148, 148, 149, 151, 158, 177, 191, 206, 213, 227, 239], "ζ = 1/2": [22, 22, 24, 24, 30, 30, 39, 39, 58, 58, 63, 63, 64, 64, 81, 81, 92, 92, 104, 104, 127, 127, 133, 133, 143, 143, 148, 148, 154, 154, 185, 185, 209, 209, 234, 234]}}, "density_of_states": {"bin_width_cm-1": 20, "percent_of_modes": [1, 9, 15, 16, 10, 5, 16, 13, 3, 0, 8, 3, 0]}, "mean_frequency_cm-1": 107, "mean_frequency_by_element_cm-1": {"Sn": 79, "Br": 89, "Cl": 152}, "debye_temperature_of_the_mean_frequency_K": 205, "widest_gap_cm-1": 9, "branch_groups": [{"branches": 32, "range_cm-1": [0, 194], "kinetic_energy_percent": {"Br": 37, "Sn": 36, "Cl": 27}}, {"branches": 4, "range_cm-1": [203, 248], "kinetic_energy_percent": {"Cl": 82, "Sn": 14}}], "zero_point_energy_meV_per_atom": 19.9, "vibrational_free_energy_meV_per_atom": {"50 K": 18, "100 K": 10, "200 K": -20, "298 K": -62, "600 K": -235, "1000 K": -525}, "vibrational_entropy_J_per_K_mol_atoms": {"50 K": 9.3, "100 K": 20.9, "200 K": 36.2, "298 K": 45.8, "600 K": 63.0, "1000 K": 75.6}, "isochoric_heat_capacity_J_per_K_mol_atoms": {"50 K": 13.1, "100 K": 20.1, "200 K": 23.5, "298 K": 24.3, "600 K": 24.8, "1000 K": 24.9}, "isochoric_specific_heat_at_298_K_J_per_g_K": 0.311, "mean_on_site_force_constant_N_per_m": {"Sn": 61, "Br": 44, "Cl": 54}, "rms_displacement_along_one_axis_at_298_K_Å": {"Sn": 0.162, "Br": 0.152, "Cl": 0.146}, "rms_displacement_along_one_axis_at_0_K_Å": {"Sn": 0.05, "Br": 0.054, "Cl": 0.062}, "rms_displacement_by_axis_at_298_K_Å": {"Sn": {"a": 0.149, "b": 0.163, "c": 0.174}, "Br": {"a": 0.164, "b": 0.142, "c": 0.15}, "Cl": {"a": 0.134, "b": 0.161, "c": 0.142}}}, "ground_state": {"method": "r²SCAN+rVV10", "program": "dft", "energy_above_hull_meV_per_atom": 0, "magnetic_order": "none"}, "notes_on_the_results": {"notes": ["The zone's boundary is listed only where a wave doubles the cell. The softest mode there has 83% of its kinetic energy on Sn and 12% on Br, and moves the atoms mostly along b. Sn moves furthest."]}, "run_times": {"this_property": ["r²SCAN+rVV10 single point (12 atoms, 64 k-points): 14 s on 4 vCPUs (AMD EPYC).", "r²SCAN+rVV10 single point, 68 runs: from 7 s (12 atoms, 64 k-points) to 56 s (48 atoms, 16 k-points) on 16 vCPUs, summing to 22 min.", "r²SCAN DFPT permittivity and Born charges with their ground state (12 atoms, 60 k-points, further k-points of its own for the field's response): 76 s on 4 vCPUs (Intel Xeon Platinum 8488C).", "phonopy, phonon spectrum and thermal properties from given force constants (12 atoms): 3 s on 4 vCPUs (Intel Xeon).", "phonopy, phonon density of states from given force constants (12 atoms): 1 s on 4 vCPUs (Intel Xeon).", "phonopy, phonon dispersion from given force constants (12 atoms): 1 s on 4 vCPUs (Intel Xeon).", "Together these used 5.9 vCPU-hours."]}}